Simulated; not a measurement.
{"step": "SiH2Cl2* → SiHCl2* + H*", "covered_by": "iPr-dad*, 1 in the cell, or 0.6 a nm²", "abbreviations": {"iPr-dad": "1,4-diisopropyl-1,4-diazabutadiene, C8H16N2"}, "face": "CoSi(100)", "about": "Part of a network of reactions for the thermal atomic layer deposition of CoSi on itself. The slab was cut from the crystal at rev-vdW-DF2's lattice (a = 4.419 Å), and is 7.5 Å thick, with its lowest 50% of atoms held and Co and Si outermost. In rev-vdW-DF2 it had the lowest surface energy, by only 1 to 3%, of 29 endings of 6 low-index faces that aren't polar, each in its smallest cell, at chemical potentials midway between those of the film's equilibria with its two neighbouring solids. In rev-vdW-DF2's tests of this slab with Cl, CO and an adatom, a finer k-mesh than the energies' moved an energy of adsorption by up to 0.008 eV (0.5%), a wider cell (where the site was the same) by 0.005 eV (0.3%), and more held layers by 0.01 eV (0.7%), where the percentages are of those energies' mean size. The clean slab has no moment in rev-vdW-DF2, but r²SCAN+rVV10 has a magnetic state that is 20 meV an atom lower, which isn't used.", "method": "Plane-wave PAW DFT in our DFT code. rev-vdW-DF2 made the structures and vibrations, from starts that learned potentials proposed, and r²SCAN+rVV10, optB88-vdW and RPBE are single points on those structures. optB88-vdW is close kin to rev-vdW-DF2, so their agreement shows little. RPBE has no dispersion, so it binds large fragments too weakly, to the slab and to each other. A star marks what is adsorbed. Energies are electronic, with no zero-point energy unless they say so. PET-MAD ran with D3 dispersion. The slab is Co64Si64, with its lowest 64 atoms held, in a cell of 1.56 nm² by 25 Å, with a dipole correction. Its k-mesh is 2×2 shifted for structures and 2×2 shifted for energies, which are extrapolated from a Gaussian smearing of 0.2 eV. Each energy had a search for lower electronic states. rev-vdW-DF2's also tested for a magnet, and the other methods have spin only where it found one. In a bond or a structure the slab's atoms are marked (s) and the layer's (l), and z is from the slab's highest atom under the layer alone. Atoms count as bonded within 1.22 times the sum of their covalent radii plus 0.1 Å, and hollows of different stacking aren't told apart. Wavenumbers are with the slab held still, so by the reduced mass the stretch of a bond to one of its atoms is too low, by up to about half where that atom is much the lighter. The layer is held still too, so the stretch of a heavy atom's bond to one of its light atoms can be several times too low. The layer's copies are spectators, and whatever the equation names is added to them. Every structure has that same count, which stay whole on the slab but are arranged anew, and its energy is taken against the layer alone, as its own search arranged it, which needn't be the lowest way. What is added can squeeze the spectators into the rest of a small cell, which can cost more than on a wide face at this coverage. Only a metal atom that is added, bare or in a complex, may bond to spectators, and not if one of its ligands is their like. Any other bond to one counts as another species, and so as another step. Whether such a layer would form, or last at a process's temperature, isn't tested here. Each reactant and product is at its lowest found, in a cell of its own with the whole layer. But SiH2Cl2* was sought by landing the free molecule, so a lower form may lie behind a barrier. A path may pass through such a form, and the values still count from the given one.", "the_layer_alone_in_rev-vdW-DF2": {"copies_by_their_bonds": {"C to 1 Co; C to 1 Co and 1 Si; N to 1 Co and 1 Si; N to 1 Si": 1}}, "search": "The learned potential PET-MAD began 18 scans and 40 guesses with the bonds half made, tried tops in 64 further arrangements of the spectators, and refined the lowest. DFT tried 2 of its lowest paths, and a lower one may exist. Moves between sites, of the spectators too, are taken to be faster than the step.", "known_errors": ["Against 15 barriers of small molecules on Ru, Rh, Ir and NiAl, derived from measurements (three are those of functionals that match molecular beams, one of them RPBE), the mean absolute error was 0.41 eV (46% of the mean size) in rev-vdW-DF2, 0.50 (55%) in r²SCAN+rVV10, 0.35 (39%) in optB88-vdW and 0.16 (18%) in RPBE. On average rev-vdW-DF2 put the 7 from the gas 0.56 eV (77%) too low, the 5 splittings on the surface 0.29 eV (31%) too low and the 3 recombinations 0.28 eV (22%) too high. In rev-vdW-DF2, 29 differences between them of over 0.2 eV (0.87 on average) were 58% off, and 86% had the right sign. So rev-vdW-DF2 missed our pass mark (0.2 eV and 25%, with differences under 50% off and 85% right in sign). RPBE met it. Trends between faces are barely tested. No measured case had a halogen, a precursor or a large ligand, or was on Mo or a silicide.", "That check is of clean faces. Among spectators only two values were checked, water's binding among O on Ru and CO's barrier to burning among O on Rh (with 0.44 of a layer, against the measured 0.5), and the mean absolute error was 0.18 eV (20% of the mean size) in rev-vdW-DF2, 0.33 (37%) in r²SCAN+rVV10, 0.18 (21%) in optB88-vdW and 0.27 (30%) in RPBE. These are too few for a pass.", "A lower arrangement may exist. A fragment that is no step's reactant has seldom had such a start.", "Of 161 random states and tops on covered faces, a search twice as long from another seed found one lower by over 0.1 eV for 29 (18%), by 1.12 eV at most, and only a higher one for 25. It found one for 1 of the 2 that had none.", "In 14 random cases with no spin in the narrower cells, VASP's r²SCAN+rVV10 gave the saddles' heights over their two ends within 0.008 eV of this program's on average (1.0% of their mean size), and 0.04 eV at worst."], "outcome": "The top is a saddle that was converged on DFT's forces, with a negative curvature along its mode. DFT relaxations from its two sides gave the structures before and after it. Those could stop at 0.05 eV/Å, so either may be a shelf and no true minimum.", "top_above_the_reactants_eV": {"covered": {"rev-vdW-DF2": 0.3, "r²SCAN+rVV10": 0.32, "optB88-vdW": 0.33, "RPBE": 0.39, "range": "0.09 eV, 27% of their mean size (0.03 eV without RPBE)"}}, "top_above_the_free_molecule_eV": {"covered": {"rev-vdW-DF2": -1.63, "r²SCAN+rVV10": -1.8, "optB88-vdW": -1.57, "RPBE": -0.47, "range": "1.33 eV, 97% of their mean size (0.23 eV without RPBE)", "signs": "agree"}, "clean": {"rev-vdW-DF2": -1.36, "r²SCAN+rVV10": -1.54, "optB88-vdW": -1.28, "RPBE": -0.4}}, "top_above_the_products_eV": {"covered": {"rev-vdW-DF2": 0.41, "r²SCAN+rVV10": 0.59, "optB88-vdW": 0.28, "RPBE": 0.15, "range": "0.44 eV, 123% of their mean size (0.31 eV without RPBE)"}, "clean": {"rev-vdW-DF2": 0.38, "r²SCAN+rVV10": 0.49, "optB88-vdW": 0.26, "RPBE": 0.3}}, "reaction_energy_eV": {"covered": {"rev-vdW-DF2": -0.11, "r²SCAN+rVV10": -0.26, "optB88-vdW": 0.04, "RPBE": 0.25, "range": "0.51 eV, 309% of their mean size (0.30 eV without RPBE)", "signs": "differ"}}, "rise_of_the_top_from_the_clean_face_eV": {"rev-vdW-DF2": -0.27, "r²SCAN+rVV10": -0.26, "optB88-vdW": -0.3, "RPBE": -0.07, "range": "0.23 eV, 102% of their mean size (0.04 eV without RPBE)", "signs": "agree"}, "entrance": "PET-MAD pressed the molecule through the layer onto the slab and lifted it off in several ways, and DFT relaxed only the highest point of the lowest one or two, with the height of its centre held and springs that keep its bonds from stretching far, which can raise it. A point whose layer then moved by over 0.8 Å is passed over, so the easiest way in may be lower. It lay 5.6 Å from the slab, and at -0.05 eV against the free molecule in rev-vdW-DF2. So no clear barrier over the gas was seen, but the potential may hide one further in. The layer moved by up to 0.3 Å in that relaxation, so a point further in may lie higher.", "rates": {"about": "By transition-state theory, at kT/h over the highest in free energy of the top and the two sides, with no tunnelling, diffusion or count of equivalent paths. Where two fragments meet, a constant is per site, and is to be multiplied by both coverages. The adsorbate's atoms vibrate harmonically on a rigid slab, with imaginary modes and those under 50 cm⁻¹ raised to that, which understates the entropy of what is loosely bound. They leave out the layer's own vibrations and the entropy of its arrangements.", "°C": [200, 300, 400], "forward": {"rev-vdW-DF2_zero_point_change_to_the_top_eV": -0.07, "rev-vdW-DF2_prefactor_over_the_top_at_300_°C_per_s": "1.2e+13", "log10_rate_constant_per_s": {"rev-vdW-DF2": [10.6, 11.1, 11.4], "r²SCAN+rVV10": [10.3, 10.8, 11.2], "optB88-vdW": [10.2, 10.8, 11.2], "RPBE": [9.5, 10.2, 10.7], "range": [1.1, 0.9, 0.7], "range_without_RPBE": [0.4, 0.3, 0.2]}}, "backward": {"rev-vdW-DF2_zero_point_change_to_the_top_eV": 0.0, "rev-vdW-DF2_prefactor_over_the_top_at_300_°C_per_s": "9.1e+12", "log10_rate_constant_per_s": {"rev-vdW-DF2": [8.6, 9.4, 9.9], "r²SCAN+rVV10": [6.7, 7.8, 8.6], "optB88-vdW": [9.9, 10.5, 10.8], "RPBE": [11.3, 11.6, 11.9], "range": [4.6, 3.8, 3.3], "range_without_RPBE": [3.2, 2.7, 2.2]}}, "from_the_gas": {"about": "Of an ideal gas that is trapped at every collision, and then either leaves or takes this step, on 15 sites a nm². It assumes a free way to where the path begins, which may be a ready hole in the layer, so the real chance may be orders of magnitude lower.", "collisions_per_site_and_s_at_10_Pa": [8000.0, 7300.0, 6700.0], "log10_chance_per_collision_if_the_way_in_is_free": {"rev-vdW-DF2": [0.0, 0.0, 0.0], "r²SCAN+rVV10": [0.0, 0.0, 0.0], "optB88-vdW": [0.0, 0.0, 0.0], "RPBE": [0.0, -0.1, -0.3], "range": [0.0, 0.1, 0.3], "range_without_RPBE": [0.0, 0.0, 0.0]}}}, "in_rev-vdW-DF2": {"apart": {"SiH2Cl2*": "Si to 1 Co; H to 1 Co; Cl to 1 Co", "SiHCl2*": "Si to 2 Co and 2 Si; H to 1 Co; Cl to 1 Co", "H*": "H to 1 Co"}, "along_the_path": {"before": {"eV_against_the_top_on_the_structures_mesh": -0.3, "parting_Si2–H3_Å": 1.89, "bonded": "Si to 1 Co; H to 1 Co; Cl to 1 Co"}, "top": {"eV_against_the_top_on_the_structures_mesh": 0.0, "parting_Si2–H3_Å": 2.67, "bonded": "Si to 1 Co; H to 1 Co; Cl to 1 Co"}, "after": {"eV_against_the_top_on_the_structures_mesh": -0.01, "parting_Si2–H3_Å": 2.8, "bonded": "Si to 1 Co; H to 2 Co; Cl to 1 Co"}}, "at_the_top": {"bonds_to_the_slab_Å": {"Si2–Co(s)": [2.22], "H3–Co(s)": [1.58], "Cl5–Co(s)": [2.4]}, "own_bonds_Å": {"Cl1–Si2": 2.13, "Si2–H4": 1.5, "Si2–Cl5": 2.27}, "bader_charge_e": -0.48, "bader_charges_e": {"Cl1": -0.75, "Si2": 1.81, "H3": -0.23, "H4": -0.63, "Cl5": -0.67}, "work_function_eV": {"the_layer_alone": 3.91, "with_it": 4.31}, "wavenumbers_cm-1": "382i 38 67 88 128 174 186 282 317 453 511 698 757 1569 2079", "moment_of_the_cell_μB": {"the_layer_alone": 0.19, "with_it": 0}, "to_the_nearest_spectators_Å": ["Cl1–H(l) 3.09"], "structure_Å": "Cl1 0.00 0.00 3.33; Si2 -1.41 0.99 2.08; H3 0.69 1.89 0.69; H4 -2.06 1.90 3.08; Cl5 -3.06 -0.57 2.16; Co(s) -0.74 1.63 0.06; Co(s) -3.80 -1.32 0.01; H(l) 2.79 -0.75 2.22"}}, "notes": ["Some of the clean face's values are from a cell of another width."], "doubts": ["Some of these results are doubtful; see the notes after them."], "notes_on_the_results": {"doubts": ["SiH2Cl2* has a moment, but r²SCAN+rVV10 would make the whole slab a magnet. So that method ran without spin, and its energy includes rev-vdW-DF2's change with spin, of -0.00 eV.", "In rev-vdW-DF2 2 of 6 starts of SiH2Cl2* didn't stay as they were. The lowest of those became SiHCl2* + H*, 0.31 eV above the given state, which may be short-lived.", "The layer alone has a moment, but r²SCAN+rVV10 would make the whole slab a magnet. So that method ran without spin, and its energy includes rev-vdW-DF2's change with spin, of -0.00 eV."]}, "run_times": ["a search for a fragment's layers with the learned potential PET-MAD (284 atoms): 8,229 s on 16 vCPUs (AMD EPYC).", "anneals by molecular dynamics, and relaxations with a learned potential, and not DFT (154 atoms): 117 s on one shared H100.", "relaxations with a learned potential, and not DFT (154 atoms): 3 s on one shared H100.", "rev-vdW-DF2 relaxation of a slab in our DFT code, 5 runs (154 atoms): 309 to 691 s each on 16 vCPUs (AMD EPYC).", "rev-vdW-DF2 single point on a slab in our DFT code, with a search for lower electronic states, 4 runs (154 to 159 atoms): 78 to 3,207 s each on 16 vCPUs (AMD EPYC, Intel Xeon).", "a search for a fragment's poses with the learned potential PET-MAD (133 atoms): 1,184 s on 16 vCPUs (AMD EPYC).", "a search for a step's saddles with the learned potential PET-MAD, 2 runs (133 to 159 atoms): 1,628 to 1,918 s each on 16 vCPUs (AMD EPYC).", "a search for a fragment's poses among spectators with the learned potential PET-MAD (159 atoms): 1,270 s on 16 vCPUs (Intel Xeon).", "rev-vdW-DF2 search for a saddle and its ends in our DFT code, with the learned potential PET-MAD choosing the steps (159 atoms): 1,096 s on 16 vCPUs (Intel Xeon).", "r²SCAN+rVV10 single point on a slab in our DFT code, with a search for lower electronic states, 2 runs (154 to 159 atoms): 317 to 698 s each on 16 vCPUs (Intel Xeon).", "optB88-vdW single point on a slab in our DFT code, with a search for lower electronic states, 2 runs (154 to 159 atoms): 208 to 1,054 s each on 16 vCPUs (Intel Xeon).", "RPBE single point on a slab in our DFT code, with a search for lower electronic states, 2 runs (154 to 159 atoms): 58 to 1,480 s each on 16 vCPUs (AMD EPYC, Intel Xeon).", "rev-vdW-DF2 force constants of an adsorbate by finite differences in our DFT code (159 atoms): 1,321 s on 16 vCPUs (Intel Xeon)."]}